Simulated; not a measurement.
{"material": "amorphous Zr₀.₆Zn₀.₄O₁.₆ on GaN", "family": "amorphous insulators on GaN and silicon carbide", "design": {"channel": "GaN", "host": "Zr", "guest": "Zn", "share": 0.4, "nitrogen": 0}, "what": "one cell of amorphous Zr₀.₆Zn₀.₄O₁.₆", "formula": "Zn17Zr25O67", "method": "Quenched from the melt with the learned potential PET-MAD, which also gave the vibrations, and relaxed with its cell in r²SCAN (our DFT code). The gap with vibrations is from one snapshot, so its difference from the gap at rest is noisy. A gap is at Γ. It passes over one filled level for every 20 anions, and up to as many empty ones that are spread over fewer than ten atoms. The optical permittivity is from r²SCAN in VASP.", "check_against_measurements": {"summary": "Barriers for holes were compared with 18 photoemission values from three groups, mostly of simple oxides on GaN. A change of insulator within one group's values was 0.63 eV off, against 1.03 eV for predicting no change, but among the metal oxides alone it was hardly better than predicting no change. Barriers for electrons failed the same check (1.6 eV off, no better than no change), and oxynitrides, the interface's own dipole and the other properties are unchecked.", "properties": {"barrier for holes": {"bar": "missed, with an error in a change of 0.63 eV, where 0.5 was allowed and predicting no change gives 1.03", "least_change_taken_as_resolved": "0.65 eV"}}, "failed": {"barrier for electrons": "an error in a change of 1.63 eV, against a bar of 0.50 and 1.60 for predicting no change"}}, "known_limit": "Against 12 measured cases on GaN and SiC, ten of this method's conduction edges were within about 0.8 eV, as often high as low. MgO's was about 3 eV too low, and that of an oxide of Al and Ti 1.5 eV too high. So a change in the barrier for electrons between insulators was no better than predicting none.", "caveats": ["By our own rule, a cell is partly crystallised if its cations' strongest Bragg peak is over half a perfect crystal's. Glassy ones have 0.15 to 0.4 of it, and some lie between.", "The hybrid's gaps of these glasses can miss those of real films by about 2 eV either way. Silica's is 9.9 eV against a measured 8.9 (Afanas'ev and Stesmans, 2000), and MgO's barriers on GaN are 2.3 eV for holes and 0.1 for electrons, against a measured 1.2 and 2.8 (Supardan and colleagues, 2019)."], "quench_ps": 15.6, "partly_crystallised": false, "density_g_cm3": 5.536, "optical_permittivity_zz": 4.489, "gap_ev": {"r2scan": 3.836, "hse06": 5.01, "dielectric_dependent_pbe0": 5.485, "dielectric_dependent_pbe0_with_vibrations": 5.403}, "cations": {"Zn": {"anions_around": 4.529, "median_bond_angstrom": 2.024}, "Zr": {"anions_around": 6.44, "median_bond_angstrom": 2.121}}, "largest_force_left_ev_angstrom": 0.039, "structure_from_learned_potential": {"lattice_angstrom": [[11.008, 0.0, 0.0], [0.0, 11.008, 0.0], [0.0, 0.0, 11.008]], "sites_fractional": [["Zr", 0.6998, 0.5631, 0.5102], ["Zn", 0.0081, 0.8648, 0.2276], ["Zr", 0.9118, 0.066, 0.4412], ["O", 0.8359, 0.5516, 0.017], ["Zn", 0.1961, 0.0121, 0.4807], ["O", 0.9438, 0.2181, 0.8002], ["Zn", 0.9526, 0.7684, 0.4663], ["O", 0.3567, 0.4769, 0.2338], ["O", 0.3348, 0.8164, 0.8071], ["O", 0.6047, 0.4934, 0.1429], ["O", 0.045, 0.4913, 0.8458], ["Zr", 0.4904, 0.5116, 0.988], ["O", 0.8042, 0.0244, 0.2933], ["O", 0.3235, 0.9165, 0.4135], ["O", 0.8893, 0.6827, 0.8147], ["O", 0.5951, 0.9517, 0.4344], ["Zr", 0.0255, 0.6293, 0.983], ["O", 0.4821, 0.1696, 0.9823], ["Zn", 0.3966, 0.9838, 0.8431], ["Zr", 0.9996, 0.5705, 0.6763], ["Zn", 0.0331, 0.3673, 0.2074], ["Zn", 0.2314, 0.4777, 0.1107], ["O", 0.7547, 0.1536, 0.5105], ["O", 0.7402, 0.1516, 0.0151], ["O", 0.8516, 0.7877, 0.3122], ["O", 0.5208, 0.8675, 0.6326], ["O", 0.8414, 0.9241, 0.9052], ["Zn", 0.5531, 0.2704, 0.8436], ["Zr", 0.25, 0.4449, 0.8186], ["O", 0.7139, 0.2564, 0.2337], ["O", 0.1085, 0.7899, 0.9303], ["Zr", 0.7435, 0.5644, 0.8427], ["O", 0.9995, 0.0294, 0.1159], ["O", 0.4345, 0.6565, 0.0907], ["Zr", 0.3666, 0.2163, 0.6261], ["O", 0.9005, 0.9155, 0.5445], ["Zr", 0.6274, 0.29, 0.3959], ["O", 0.2351, 0.0745, 0.6366], ["Zr", 0.6086, 0.0425, 0.5981], ["O", 0.0724, 0.6516, 0.4313], ["Zr", 0.683, 0.8789, 0.2934], ["Zr", 0.825, 0.6396, 0.1864], ["O", 0.2129, 0.5798, 0.9676], ["O", 0.0492, 0.7537, 0.663], ["O", 0.7217, 0.3814, 0.536], ["O", 0.4039, 0.3281, 0.7609], ["Zr", 0.8571, 0.1472, 0.1578], ["Zr", 0.491, 0.7202, 0.7497], ["O", 0.3183, 0.3685, 0.4954], ["O", 0.9136, 0.3173, 0.0825], ["O", 0.6109, 0.6983, 0.4085], ["O", 0.3575, 0.3856, 0.9906], ["Zr", 0.2989, 0.1997, 0.0163], ["Zr", 0.3257, 0.3136, 0.312], ["O", 0.8152, 0.5281, 0.3316], ["O", 0.2026, 0.2951, 0.1617], ["O", 0.6445, 0.6135, 0.6855], ["O", 0.3734, 0.8816, 0.0452], ["O", 0.1885, 0.2968, 0.6807], ["O", 0.6895, 0.1902, 0.7524], ["O", 0.9732, 0.4144, 0.563], ["Zr", 0.8349, 0.2768, 0.6546], ["Zn", 0.7362, 0.3846, 0.0866], ["O", 0.3523, 0.6528, 0.3808], ["O", 0.4167, 0.6666, 0.5952], ["Zn", 0.1696, 0.8314, 0.7595], ["Zr", 0.3158, 0.9062, 0.223], ["Zr", 0.4569, 0.8025, 0.4693], ["O", 0.5974, 0.6744, 0.9164], ["O", 0.5639, 0.9145, 0.8909], ["O", 0.0564, 0.5426, 0.1507], ["O", 0.2765, 0.0756, 0.1648], ["O", 0.2149, 0.1812, 0.4026], ["O", 0.7392, 0.9626, 0.7042], ["Zn", 0.981, 0.3391, 0.9216], ["Zr", 0.5447, 0.816, 0.0502], ["Zn", 0.5764, 0.1487, 0.1337], ["Zr", 0.8996, 0.8612, 0.7285], ["O", 0.6218, 0.9671, 0.138], ["O", 0.4801, 0.8185, 0.2604], ["O", 0.857, 0.6391, 0.561], ["O", 0.9398, 0.7576, 0.0963], ["O", 0.2497, 0.0746, 0.8892], ["O", 0.6675, 0.7266, 0.1689], ["O", 0.1781, 0.7947, 0.2037], ["O", 0.514, 0.1952, 0.512], ["O", 0.9931, 0.1758, 0.5728], ["Zn", 0.1886, 0.6504, 0.3069], ["Zn", 0.1206, 0.1173, 0.2447], ["Zn", 0.3077, 0.5474, 0.5298], ["Zr", 0.7035, 0.0352, 0.8774], ["O", 0.6385, 0.4163, 0.9159], ["O", 0.5613, 0.4621, 0.391], ["O", 0.1607, 0.2845, 0.9105], ["O", 0.0656, 0.9771, 0.3637], ["O", 0.1883, 0.5363, 0.664], ["O", 0.4793, 0.2329, 0.2682], ["Zn", 0.0012, 0.9188, 0.9815], ["Zn", 0.9719, 0.5131, 0.4034], ["O", 0.4035, 0.565, 0.8263], ["O", 0.472, 0.0883, 0.7172], ["Zn", 0.2811, 0.7454, 0.975], ["Zr", 0.1157, 0.1426, 0.7718], ["Zr", 0.5022, 0.5994, 0.2661], ["Zr", 0.1172, 0.3093, 0.5072], ["O", 0.9702, 0.2069, 0.3067], ["O", 0.0402, 0.9704, 0.7758], ["O", 0.8337, 0.4429, 0.7462], ["O", 0.1223, 0.4157, 0.3579]]}, "structure_after_r2scan": {"lattice_angstrom": [[10.942, -0.133, -0.186], [-0.133, 10.908, 0.224], [-0.186, 0.224, 11.228]], "sites_fractional": [["Zr", 0.6859, 0.5596, 0.5289], ["Zn", 0.0041, 0.8601, 0.2395], ["Zr", 0.9108, 0.0627, 0.4468], ["O", 0.8411, 0.5495, 0.0133], ["Zn", 0.2027, 0.0144, 0.472], ["O", 0.9448, 0.216, 0.8013], ["Zn", 0.9769, 0.779, 0.4724], ["O", 0.361, 0.476, 0.2287], ["O", 0.3365, 0.8188, 0.8074], ["O", 0.624, 0.5051, 0.1449], ["O", 0.0302, 0.4892, 0.8554], ["Zr", 0.4975, 0.5159, 0.9959], ["O", 0.8043, 0.0157, 0.3017], ["O", 0.3245, 0.9192, 0.4065], ["O", 0.8818, 0.6866, 0.8051], ["O", 0.593, 0.951, 0.4328], ["Zr", 0.0289, 0.6258, 0.9856], ["O", 0.4818, 0.1708, 0.9887], ["Zn", 0.4033, 0.9887, 0.8475], ["Zr", 0.9899, 0.5649, 0.6854], ["Zn", 0.0038, 0.3863, 0.2274], ["Zn", 0.2336, 0.4637, 0.1002], ["O", 0.7537, 0.1542, 0.5076], ["O", 0.749, 0.1498, 0.0112], ["O", 0.8558, 0.7709, 0.3097], ["O", 0.5234, 0.8646, 0.6298], ["O", 0.8603, 0.9349, 0.8951], ["Zn", 0.5596, 0.2718, 0.8531], ["Zr", 0.2533, 0.4442, 0.8191], ["O", 0.7072, 0.2469, 0.2276], ["O", 0.1067, 0.7924, 0.9283], ["Zr", 0.7416, 0.5639, 0.8454], ["O", 0.9951, 0.0218, 0.1282], ["O", 0.4392, 0.6595, 0.0887], ["Zr", 0.3774, 0.2272, 0.6329], ["O", 0.8742, 0.9026, 0.542], ["Zr", 0.6319, 0.2868, 0.3921], ["O", 0.2291, 0.1072, 0.6134], ["Zr", 0.6054, 0.0401, 0.5923], ["O", 0.0923, 0.6523, 0.4345], ["Zr", 0.6848, 0.8692, 0.3043], ["Zr", 0.8151, 0.6331, 0.1775], ["O", 0.2152, 0.5793, 0.9591], ["O", 0.0426, 0.7518, 0.6563], ["O", 0.7329, 0.3818, 0.5235], ["O", 0.4106, 0.3326, 0.7695], ["Zr", 0.8511, 0.1386, 0.1634], ["Zr", 0.4825, 0.7187, 0.7467], ["O", 0.3164, 0.3496, 0.4936], ["O", 0.917, 0.3124, 0.0891], ["O", 0.6119, 0.6979, 0.416], ["O", 0.3637, 0.3852, 0.9961], ["Zr", 0.3005, 0.1974, 0.0165], ["Zr", 0.3247, 0.3116, 0.3145], ["O", 0.8609, 0.4929, 0.2879], ["O", 0.2069, 0.289, 0.1598], ["O", 0.6337, 0.6129, 0.6887], ["O", 0.3751, 0.8833, 0.0445], ["O", 0.1921, 0.3089, 0.6867], ["O", 0.6907, 0.204, 0.7529], ["O", 0.9848, 0.4102, 0.574], ["Zr", 0.8376, 0.2787, 0.6502], ["Zn", 0.741, 0.3809, 0.0911], ["O", 0.3476, 0.6543, 0.373], ["O", 0.3958, 0.6739, 0.5949], ["Zn", 0.1667, 0.8302, 0.7588], ["Zr", 0.314, 0.9008, 0.2193], ["Zr", 0.4549, 0.8027, 0.4653], ["O", 0.6031, 0.6789, 0.9152], ["O", 0.576, 0.9315, 0.8996], ["O", 0.0808, 0.546, 0.15], ["O", 0.2699, 0.0671, 0.1563], ["O", 0.2001, 0.1767, 0.382], ["O", 0.7433, 0.9759, 0.7023], ["Zn", 0.9822, 0.3263, 0.9314], ["Zr", 0.5492, 0.8255, 0.0513], ["Zn", 0.5691, 0.1451, 0.1419], ["Zr", 0.8997, 0.8675, 0.7244], ["O", 0.6236, 0.9691, 0.149], ["O", 0.4799, 0.8157, 0.2645], ["O", 0.8573, 0.6202, 0.5392], ["O", 0.9371, 0.7506, 0.0924], ["O", 0.2564, 0.0808, 0.8786], ["O", 0.6617, 0.7312, 0.1757], ["O", 0.1689, 0.7967, 0.2056], ["O", 0.5189, 0.2014, 0.5139], ["O", 0.9901, 0.1737, 0.5775], ["Zn", 0.1773, 0.6289, 0.2852], ["Zn", 0.117, 0.1315, 0.2295], ["Zn", 0.2455, 0.6064, 0.5267], ["Zr", 0.7207, 0.0474, 0.8695], ["O", 0.6405, 0.4165, 0.9265], ["O", 0.5675, 0.4633, 0.3887], ["O", 0.1613, 0.2842, 0.9118], ["O", 0.0528, 0.9533, 0.391], ["O", 0.1798, 0.5492, 0.6804], ["O", 0.4759, 0.2294, 0.2735], ["Zn", 0.9988, 0.9064, 0.0004], ["Zn", 0.9654, 0.5205, 0.4245], ["O", 0.4076, 0.5638, 0.8313], ["O", 0.4741, 0.0837, 0.7125], ["Zn", 0.284, 0.7458, 0.9719], ["Zr", 0.1165, 0.1483, 0.7664], ["Zr", 0.4966, 0.6037, 0.2691], ["Zr", 0.1259, 0.2993, 0.5083], ["O", 0.963, 0.1989, 0.3093], ["O", 0.0524, 0.9718, 0.7471], ["O", 0.8207, 0.4496, 0.7353], ["O", 0.1203, 0.4152, 0.3637]]}, "run_times": ["r²SCAN and HSE06 on the channel's crystal in our DFT code (4 atoms): 11 s on 16 vCPUs (Intel Xeon).", "melt, quench and vibrations of the glass with PET-MAD, 6 runs (109 atoms): 2,096 to 2,521 s each on 4 vCPUs (AMD EPYC).", "r²SCAN relaxation of the glass in our DFT code, 6 runs (109 atoms): 171 to 1,187 s each on 16 vCPUs (AMD EPYC, Intel Xeon).", "levels of the glass in our DFT code, once with HSE06 and twice with dielectric-dependent PBE0, 6 runs (109 atoms): 314 to 492 s each on 16 vCPUs (AMD EPYC, Intel Xeon).", "melt and quench of the insulator on the channel with PET-MAD, 10 runs (294 atoms): 824 to 2,091 s each on 16 vCPUs (AMD EPYC, Intel Xeon).", "r²SCAN relaxation of the stack in our DFT code, 10 runs (384 atoms): 339 to 1,074 s each on 16 vCPUs (AMD EPYC, Intel Xeon)."]}